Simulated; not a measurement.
{"formula": "Sr7Ir4O19", "space_group": "P-1", "property": "relaxed structure and formation energy", "method": {"name": "r²SCAN", "program": "our DFT code", "known_error": "On oxides and halides in our tests, it missed measured formation enthalpies by 0.07 eV per atom and volumes by 1% on average. Its competing phases and elements may have used any of our builds. Put on one zero, their energies agreed within 0.13 meV per atom in nine of ten, but about one magnetic run in fifty ended in another state."}, "notes": ["A learned potential took the relaxation's first steps, and DFT finished it. No distortion of lower symmetry was looked for, except any that an order of spins or orbitals brings, so the crystal may be unstable against one.", "The values with spin–orbit coupling rest on a further run, with no atom moved and the spins started along c. All the others leave it out. In our tests on six compounds, our DFT code and VASP differed by 0.01 eV per atom on average in the coupling's effect on the formation energy.", "The hull is built from a list of measured and predicted phases of these elements, in the same method. Most of those were relaxed by a learned potential and then loosely by DFT, which in a few left the potential's cell as it was.", "In our tests the cohesive energies of 22 transition metals missed by 0.4 eV per atom on average, and a compound carries its elements' errors in proportion.", "A label such as Sr1 counts that element's sites, in the structure's order.", "The formation energy is relative to fcc Sr (ferromagnetic in r²SCAN, unlike the real metal; the moments lower that metal by about 8 meV per Sr atom), fcc Ir and O₂ molecules.", "Its gap is called direct or indirect in the zone of the magnetic cell, which is twice as large as the crystal's primitive cell and folds its bands.", "With spin–orbit coupling a gap in r²SCAN is usually too narrow, so it needn't be nearer the real one than the gap without.", "The magnetic orders were compared without spin–orbit coupling, which is strong on Ir, and can change which is lowest.", "r²SCAN can choose the wrong magnetic order, or give one to a crystal that really has none."], "caution": "Some of these results are doubtful; see the notes after them.", "values": {"formation_energy_eV_per_atom": -1.989, "energy_above_hull_meV_per_atom": 0, "cohesive_energy_eV_per_atom": 5.16, "band_gap_eV": 0.77, "gap_is_direct": false, "least_direct_gap_eV": 0.78, "density_g_per_cm3": 7.13, "volume_Å3_per_atom": 13.09, "magnetic_order": "antiferromagnetic", "kind_of_order_is_decided_in_this_method": true, "net_moment_μB_per_formula_unit": 0.0, "formation_energy_with_spin_orbit_eV_per_atom": -1.999, "band_gap_with_spin_orbit_eV": 0.58, "dimensions_of_bonding": 3, "is_polar": false, "nearest_neighbours_Å": {"Ir–O": 1.86, "Sr–O": 2.45}, "neighbours": {"Sr1": "12 O at 2.57 to 2.87 Å [SrO₁₂ cuboctahedron]", "Sr2": "9 O at 2.45 to 2.83 Å [1 more O at 3.23 Å]", "Sr3": "12 O at 2.59 to 3.09 Å [SrO₁₂ anticuboctahedron]", "Sr4": "10 O at 2.49 to 3.10 Å [1 more O at 3.43 Å]", "Ir1 and Ir2": "6 O at 1.86 to 2.03 Å [IrO₆ octahedron, angles 84 to 98°]", "O1 and O5": "2 Ir at 1.98 to 2.00 Å (165 to 180° apart) and 4 Sr at 2.57 to 3.10 Å", "O2, O3, O4, O6, O8 and O9": "1 Ir at 1.86 to 1.96 Å and 4 Sr at 2.45 to 2.89 Å", "O7": "2 Ir at 1.99 and 2.03 Å (159° apart) and 3 Sr (1 at 2.59, 1 at 2.76 and 1 at 2.87 Å)", "O10": "1 Ir at 1.86 Å and 4 Sr (3 at 2.57 to 2.62 and 1 at 3.09 Å)"}, "shortest_distances_of_other_pairs_Å": {"Sr–Ir": 3.27, "Sr–Sr": 3.57, "Ir–Ir": 3.94}, "lowest_mixture_of_other_formulas": [{"formula": "Sr3Ir2O9", "space_group": "Cm", "share_of_atoms": 0.778, "formation_energy_eV_per_atom": -1.89, "structure_is_from": "our own calculations"}, {"formula": "Sr3IrO6", "space_group": "P1", "share_of_atoms": 0.222, "formation_energy_eV_per_atom": -2.306, "structure_is_by_analogy": true}], "energy_above_that_mixture_meV_per_atom": -7}, "structure": {"cell": {"a": 5.528, "b": 7.363, "c": 10.489, "alpha": 97.71, "beta": 90.8, "gamma": 111.53}, "sites": [["Sr", "1a", 0, 0, 0], ["Sr", "2i", 0.087, 0.1628, 0.6634], ["Sr", "2i", 0.2887, 0.5845, 0.9095], ["Sr", "2i", 0.3593, 0.7116, 0.5433], ["Ir", "2i", 0.1695, 0.3376, 0.2801], ["Ir", "2i", 0.4698, 0.9328, 0.179], ["O", "1d", 0.5, 0, 0], ["O", "2i", 0.0072, 0.4964, 0.663], ["O", "2i", 0.1179, 0.2138, 0.4369], ["O", "2i", 0.1248, 0.7696, 0.1323], ["O", "2i", 0.1607, 0.8851, 0.7872], ["O", "2i", 0.1849, 0.397, 0.1108], ["O", "2i", 0.3755, 0.1695, 0.2162], ["O", "2i", 0.3975, 0.2619, 0.8739], ["O", "2i", 0.4524, 0.9084, 0.3546], ["O", "2i", 0.4909, 0.5245, 0.3465]], "relaxed_in": "r²SCAN", "before_relaxation": {"source": "a guess, made by putting other elements into another crystal's structure, and relaxing or resizing it with learned potentials", "space_group": "C2/m", "cell": {"a": 13.614, "b": 5.522, "c": 10.389, "beta": 98.51}, "sites": [["Sr", "2a", 0, 0, 0], ["Sr", "4i", 0.0794, 0, 0.6662], ["Sr", "4i", 0.2944, 0, 0.9076], ["Sr", "4i", 0.3584, 0, 0.5436], ["Ir", "4i", 0.1683, 0, 0.2799], ["Ir", "4i", 0.4664, 0, 0.177], ["O", "2b", 0, 0.5, 0], ["O", "4i", 0.1065, 0, 0.4373], ["O", "4i", 0.2037, 0, 0.1133], ["O", "4i", 0.4517, 0, 0.3551], ["O", "8j", 0.0708, 0.2517, 0.2139], ["O", "8j", 0.1266, 0.2535, 0.8725], ["O", "8j", 0.2419, 0.258, 0.6552]]}}, "notes_on_the_results": {"notes": ["The crystal's relaxation began in space group C2/m with 30 atoms in the primitive cell, and didn't keep that symmetry.", "Through its 9 to 12 O, each Sr shares faces with 4 to 8 Sr and 1 to 6 Ir, edges with 0 to 5 Sr and 0 to 2 Ir, and corners with 5 to 8 Sr and 0 to 3 Ir. Through its 6 O, Ir1 shares faces with 5 Sr, edges with 2 Sr, and corners with 4 Sr and 2 Ir (Ir–O–Ir 159 to 165°). Through its 6 O, Ir2 shares faces with 6 Sr, an edge with 1 Sr, and corners with 3 Sr and 3 Ir (Ir–O–Ir 159 to 180°).", "Another structure of this formula, one built by analogy with a form of Sr₇W₄O₁₉, in space group C2/m, lies 1 meV per atom above the crystal, which counts as a tie, and has nearly the same volume.", "Its band edges weren't searched for again with spin–orbit coupling, so its gap with that may be too wide.", "Without a U, the gap in r²SCAN of a compound with moments on an open d shell can be several times too narrow."]}, "run_times": {"relaxation_and_ground_state": ["The learned potential PET-MAD, first guess at the structure, which DFT may not use (30 atoms): 13 s on 4 vCPUs (AMD EPYC).", "Our DFT code, r²SCAN single point, 42 runs: from 6 s (30 atoms, 72 k-points, light settings) to 77 s (60 atoms, 60 k-points, spin-polarised) on 16 vCPUs, summing to 22 min.", "Our DFT code, r²SCAN relaxation, 8 runs: from 26 s (30 atoms, 60 k-points, spin-polarised, 5 steps) to 2.6 min (60 atoms, 60 k-points, spin-polarised, 6 steps) on 16 vCPUs (AMD EPYC), summing to 8.5 min.", "Our DFT code, r²SCAN single point with band energies, 3 runs (60 atoms, spin-polarised): from 47 s (24 k-points, bands at 14 k-points) to 4.2 min (60 k-points, bands at 112 k-points) on 16 vCPUs, summing to 6.6 min.", "Our DFT code, r²SCAN+SOC single point with band energies (60 atoms, 24 k-points, bands at 14 k-points): 15 min on 16 vCPUs (AMD EPYC).", "Together these used 14 vCPU-hours."]}}